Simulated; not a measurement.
{"step": "N• + H₂ → N–H + H", "site": "a dangling bond on N, backed by two Si", "place": "2.7 Å into the amorphous Si₃N₄ from interface 1, the metal face, (0001), of Al₀.₂₅Ga₀.₇₅N under Si₃N₄", "stack": "Si₃N₄ on the polar faces of Al₀.₂₅Ga₀.₇₅N", "series": ["the step X• + H₂ → X–H + H (X is the site's own atom), at the dangling bonds in a stack of Si₃N₄ on the polar faces of Al₀.₂₅Ga₀.₇₅N", "X• + H₂ → X–H + H (X is the site's own atom), at the dangling bond that H186 leaves in a stack of Si₃N₄ on the polar faces of Al₀.₂₅Ga₀.₇₅N, and in stacks of the same bonding, by the channel's share of Al"], "model": "The clean cell has 292 atoms and is 11.5 × 11.5 Å in the plane. It repeats 12 Å of Al₀.₂₅Ga₀.₇₅N and 11 Å of amorphous Si₃N₄, with no vacuum. In the plane the Al₀.₂₅Ga₀.₇₅N has r²SCAN's lattice constant of GaN (a = 3.184 Å). About a quarter of each plane's cations are Al, at random, but its band edges are an ordered alloy's. The film is one small network of about 3.0 g/cm³, which stands in for the glass. 10% of its atoms are H, which its band edges and permittivity leave out. Interface 1 has ten Ga–N and three Al–N bonds to the film. Interface 2 has seven N–Si bonds to the film, with three threefold N atoms left unbonded to it. Both faces' bonding was chosen by counting electrons, to fill every bond and to offset the crystal's polarisation. In r²SCAN the highest filled level, which lies mostly on N in the film, is 0.5 eV over the channel's valence edge. The cell has one twofold N atom, five fourfold N atoms and one fivefold Si atom. The cell has the bonds of a model of Si₃N₄ on the polar faces of GaN. That is one of 48 networks that were annealed by switching bonds under a model of springs, with 21 H atoms on chosen sorts of site. The learned potential PET-MAD relaxed the lowest, and r²SCAN chose among eight for a low energy, a clean gap, a small field in the channel and a usual density. The cell was aged until 47 anneals and pushes with PET-MAD proposed nothing that r²SCAN put 0.01 eV lower. r²SCAN then relaxed its atoms and its period. A real interface has many local structures, and this is only one.", "method": "Plane-wave PAW DFT in our DFT code, with waves that fade out about a cutoff of 510 eV and end at 561, the one k-point (¼, ¼, ¼) and 0.01 eV of Gaussian smearing. A model of springs sketched routes for this step, with its possible partners and the sides from which they meet. PET-MAD and another learned potential followed those, and proposed 5 routes. The meta-GGA r²SCAN took a single point at each one's top, and relaxed the ends of the lowest 4, with all atoms free in a fixed lattice. It ran a climbing-image nudged elastic band of five inner images on 2 of them, and the one with about the lowest top is given, with a preference for the named bonds and for low ends. The screened hybrid HSE06 then relaxed that route's ends and band again. The values in the double range-separated hybrid HISS and the long-range corrected hybrid LC-ωPBE are single points on HSE06's structures. The values in r²SCAN+rVV10 and the GGA RPBE are single points on r²SCAN's structures. The periodic images of each stage's fitted dipole are removed by this study's own model of layered dielectrics. Every functional's start, top and end were solved with a search for lower electronic states. This is one step at one site of one model, and another mechanism can be lower. The energies have no vibrations, tunnelling or temperature.", "known_errors": "Against 10 measured activation energies of H₂'s reaction with dangling bonds and of the H's loss, with zero-point terms, HSE06 was 0.35 eV off on average (16% of their size). That missed our marks, but beat predicting no change between like cases. The others' mean misses were: HISS 0.36 eV (17%), r²SCAN 0.39 eV (18%). At the Si and Ge of a channel, its barriers counted from H₂ in the gas were on average 0.33 eV too low (21%), and its energies to free an H atom 0.48 eV too high (18%). Some of the measured barriers count from H₂ dissolved in the oxide, which could move that first error by 0.1 eV (6%) either way. Those are all in Si, SiGe, SiC or SiO₂, and no other material's, passivant's or step's energy was checked. In 162 cases drawn at random, a wider search from another seed found a top over 0.1 eV lower in r²SCAN for 11, by up to 1.05 eV (65% of its barrier). In 124 cases, VASP's r²SCAN barrier on the same structures differed by 0.01 eV on average (0.9%). A site alone was relaxed once from the clean stack's structure, with no search for lower forms. ", "notes": ["In HSE06 and r²SCAN the H that is given off ends bonded to Ga137 and H160, and not as a free atom.", "In HSE06 the path passes a well of at least 0.24 eV, so it is more than one step, and only one of its tops was climbed.", "The two paths differ in whether H160–Si201 changes, so some of the functionals' spread may come from that."], "conventions": "The reaction energy is the end's less the start's. Each is this route's own local minimum, with the reactants or the products side by side, and their lowest form can lie well under it. Atoms keep their numbers in the clean stack, but for added ones and the site's own H, which follow those, and z runs across the layers. Each near atom is given in one periodic image, so a bond may cross the cell's edge. An IAO charge is an atom's charge in our DFT code's intrinsic atomic orbitals.", "bonds_in_HSE06": {"broken": ["Ga137–H160", "H293–H294"], "formed": ["Ga137–H294", "H160–Si201", "H160–H294", "N185–H293"]}, "reverse_barrier_eV": {"HSE06": 1.89, "HISS": 2.04, "LC-ωPBE": 2.09, "r²SCAN": 1.68, "r²SCAN+rVV10": 1.66, "RPBE": 1.5}, "reaction_energy_between_the_separated_parts_eV": {"HSE06": -0.29, "HISS": -0.38, "LC-ωPBE": -0.43, "r²SCAN": -0.04, "r²SCAN+rVV10": -0.08, "RPBE": 0.16}, "agreement_of_the_functionals": {"spread_of_the_barrier": "0.13 eV, or 65% of HSE06's barrier", "all_give_the_reaction_energy_one_sign": true}, "paths": {"HSE06": {"distance_along_it_angstrom": [0.0, 1.58, 2.52, 2.97, 4.2, 5.33, 6.5], "uncorrected_energy_eV": [0.0, 0.2, -1.13, -1.35, -1.15, -1.11, -1.69], "lengths_angstrom": {"Ga137–H160": [1.66, 1.62, 1.62, 1.61, 1.65, 1.9, 2.4], "Ga137–H294": [2.36, 2.93, 3.04, 3.29, 2.6, 1.84, 1.72], "H160–Si201": [2.01, 2.23, 2.2, 2.22, 2.03, 1.77, 1.69], "H160–H294": [2.08, 2.65, 2.86, 3.11, 2.51, 1.56, 0.95], "N185–H293": [2.38, 1.57, 1.02, 1.02, 1.01, 1.03, 1.02], "H293–H294": [0.76, 0.84, 1.55, 1.6, 1.81, 2.6, 3.49]}}, "r²SCAN": {"distance_along_it_angstrom": [0.0, 0.73, 1.64, 2.77, 3.74, 4.89, 6.21], "uncorrected_energy_eV": [0.0, 0.06, 0.19, -1.06, -0.93, -0.92, -1.5], "lengths_angstrom": {"Ga137–H160": [1.7, 1.62, 1.62, 1.62, 1.65, 1.85, 2.4], "Ga137–H294": [2.35, 2.43, 2.88, 3.2, 2.7, 1.88, 1.71], "H160–H294": [2.11, 2.13, 2.63, 3.05, 2.6, 1.72, 0.95], "N185–H293": [2.44, 2.05, 1.59, 1.02, 1.02, 1.03, 1.03], "H293–H294": [0.76, 0.76, 0.83, 1.54, 1.73, 2.49, 3.49]}}}, "hydrogen's_vibrations_in_r²SCAN": {"moving_atoms_with_all_others_held": ["H160", "H293", "H294"], "harmonic_modes_per_cm": {"start": [383, 515, 616, 637, 700, 795, 1000, 1343, 4057], "top": ["250i", 654, 676, 791, 905, 1038, 1336, 1619, 2864], "end": [533, 565, 838, 839, 1002, 1245, 1378, 1976, 3110]}, "zero_point_energy_to_add_eV": {"barrier": {"H": -0.01, "D": -0.007}, "reverse_barrier": {"H": -0.099, "D": -0.07}, "reaction_energy": {"H": 0.089, "D": 0.063}}}, "electrons_in_HSE06": {"gap of Al₀.₂₅Ga₀.₇₅N, eV": 3.72, "start": {"iao_charges": {"H293": 0.12, "H294": -0.05, "N185": -1.18}, "hirshfeld_spins": {"N261": 0.64, "N281": 0.12}, "localised orbitals over the valence edge of Al₀.₂₅Ga₀.₇₅N": [{"eV": 0.36, "spin": "up", "filling": 1.0, "largest_shares": {"N185": 0.22, "N278": 0.05, "N280": 0.04, "N272": 0.04}}, {"eV": 0.37, "spin": "down", "filling": 1.0, "largest_shares": {"N185": 0.23, "N280": 0.05, "N278": 0.04, "N272": 0.04}}, {"eV": 1.98, "spin": "down", "filling": 0.0, "largest_shares": {"N261": 0.59, "N281": 0.11}}]}, "top": {"iao_charges": {"H293": 0.18, "H294": -0.13, "N185": -1.13}, "hirshfeld_spins": {"N261": 0.63, "N281": 0.14}, "localised orbitals over the valence edge of Al₀.₂₅Ga₀.₇₅N": [{"eV": 1.84, "spin": "down", "filling": 0.0, "largest_shares": {"N261": 0.59, "N281": 0.13}}]}, "end": {"iao_charges": {"H293": 0.3, "H294": -0.01, "N185": -1.0}, "hirshfeld_spins": {"Si201": 0.18, "Ga137": 0.16, "H160": 0.14, "H294": 0.12}, "localised orbitals over the valence edge of Al₀.₂₅Ga₀.₇₅N": [{"eV": 1.61, "spin": "up", "filling": 1.0, "largest_shares": {"H160": 0.2, "H294": 0.2, "Si201": 0.08, "Ga137": 0.08}}, {"eV": 3.52, "spin": "down", "filling": 0.0, "largest_shares": {"H160": 0.21, "H294": 0.18, "Si201": 0.1, "Ga137": 0.1}}]}}, "ends_in_HSE06": {"start": [{"atom": "H293", "bonds_angstrom": {"H294": 0.758}}, {"atom": "H294", "bonds_angstrom": {"H293": 0.758}}, {"atom": "N185", "bonds_angstrom": {"Si193": 1.628, "Si199": 1.669}, "bond_angles_degrees": [134.2]}], "end": [{"atom": "H293", "bonds_angstrom": {"N185": 1.025}}, {"atom": "H294", "bonds_angstrom": {"H160": 0.947, "Ga137": 1.72}, "bond_angles_degrees": [125.8]}, {"atom": "N185", "bonds_angstrom": {"H293": 1.025, "Si193": 1.707, "Si199": 1.747}, "bond_angles_degrees": [110.0, 111.2, 136.0]}]}, "near_atoms_in_HSE06_angstrom": {"start": {"H294": [0.9, 0.12, -0.05], "H293": [0.3, -0.12, 0.35], "Al136": [-0.94, -0.43, -1.49], "H159": [-1.27, -0.97, -0.01], "N185": [-0.77, 1.41, 1.81], "N291": [0.26, -1.26, 2.15], "N122": [-0.47, 1.38, -2.05], "H160": [2.67, -0.96, 0.06], "N121": [0.44, -1.64, -2.11], "Ga138": [1.31, 1.96, -1.48], "N261": [1.72, 2.24, 0.51], "H152": [-1.34, 2.38, 0.71], "Si193": [0.78, 1.88, 2.01], "Ga137": [2.24, -1.14, -1.53], "N281": [2.06, 0.74, 2.45], "Si194": [-1.37, -1.21, 2.88], "N124": [2.63, 0.68, -2.19], "N151": [-1.97, 3.1, 0.25], "N280": [-2.69, -0.22, 2.59], "Si199": [-2.12, 1.41, 2.8], "N286": [0.71, 3.25, 3.09], "Si201": [4.32, -0.76, 1.19], "N264": [-1.72, 2.16, 4.28], "N272": [4.84, -2.1, 0.2]}, "top, those over 0.1 Å from the start": {"H294": [0.0, 0.0, 0.0], "H293": [-0.43, 0.45, 0.57], "H159": [-1.34, -1.73, -0.3], "H160": [2.47, -0.95, 0.07]}, "end, those over 0.1 Å from the start": {"H294": [2.09, -1.01, -0.01], "H293": [-0.81, 0.57, 1.11], "Al136": [-0.94, -0.36, -1.58], "H159": [-1.01, -0.59, 0.0], "N185": [-0.7, 1.32, 1.8], "H160": [2.78, -0.65, 0.54], "N121": [0.34, -1.64, -2.19], "H152": [-1.29, 2.47, 0.67], "Si193": [0.92, 1.83, 1.93], "Ga137": [2.13, -1.13, -1.72], "N281": [2.11, 0.66, 2.53], "Si201": [4.3, -0.71, 1.28]}}, "other_routes_in_r²SCAN": ["Its top lies 0.09 eV over the given one's, and in it H160–Si201 also breaks."], "run_times": ["r²SCAN relaxation in our DFT code (292 atoms): 58 s on 16 vCPUs (AMD EPYC).", "r²SCAN single point with a search for lower states in our DFT code, 4 runs (292 to 293 atoms): 137 to 626 s each on 16 vCPUs (AMD EPYC, Intel Xeon).", "sketches of the reaction's routes from a model of springs: 4 s on 2 vCPUs (Intel Xeon).", "searches for saddles and their ends with a learned potential, and not DFT (293 atoms): 31 s on one shared H100.", "r²SCAN single point in our DFT code, 5 runs (293 atoms): 68 to 145 s each on 16 vCPUs (AMD EPYC).", "r²SCAN relaxation of a reaction's end in our DFT code, 9 runs (291 to 293 atoms): 237 to 594 s each on 16 vCPUs (AMD EPYC, Intel Xeon).", "search of the reaction's routes with the learned potential PET-MAD (293 atoms): 1,791 s on 16 vCPUs (AMD EPYC).", "r²SCAN elastic band in our DFT code, 2 runs (293 atoms): 3,159 to 4,992 s each on 32 vCPUs (Intel Xeon).", "r²SCAN single point with a search for lower states in our DFT code (291 atoms): 15 s on one H100.", "HSE06 relaxation in our DFT code (292 atoms): 342 s on 16 vCPUs (AMD EPYC).", "HSE06 single point with a search for lower states in our DFT code (292 atoms): 37 s on one H200.", "HSE06 relaxation of a reaction's end in our DFT code, 3 runs (291 to 293 atoms): 674 to 1,211 s each on 32 vCPUs (AMD EPYC, AMD EPYC 9755, Intel Xeon).", "HSE06 elastic band in our DFT code (293 atoms): 8,549 s on 32 vCPUs (AMD EPYC).", "HSE06 single point with a search for lower states in our DFT code, 4 runs (291 to 293 atoms): 859 to 1,835 s each on 32 vCPUs (AMD EPYC 9755, Intel Xeon).", "HISS single point with a search for lower states in our DFT code, 4 runs (291 to 293 atoms): 1,090 to 1,969 s each on 32 vCPUs (AMD EPYC 9755, Intel Xeon).", "HISS single point with a search for lower states in our DFT code (292 atoms): 59 s on one H200.", "RPBE single point with a search for lower states in our DFT code, 5 runs (291 to 293 atoms): 109 to 422 s each on 16 vCPUs (AMD EPYC, Intel Xeon Platinum 8488C).", "r²SCAN+rVV10 single point with a search for lower states in our DFT code, 4 runs (292 to 293 atoms): 242 to 590 s each on 16 vCPUs (AMD EPYC, Intel Xeon).", "r²SCAN+rVV10 single point with a search for lower states in our DFT code (291 atoms): 15 s on one H100.", "LC-ωPBE single point with a search for lower states in our DFT code, 4 runs (291 to 293 atoms): 2,000 to 4,066 s each on 32 vCPUs (AMD EPYC 9755, Intel Xeon).", "LC-ωPBE single point with a search for lower states in our DFT code (292 atoms): 80 s on one H200.", "r²SCAN displacements of hydrogen in our DFT code, 3 runs (293 atoms): 1,377 to 1,473 s each on 16 vCPUs (AMD EPYC, Intel Xeon 6975P-C)."]}